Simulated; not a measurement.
{"formula": "HfNbCoSi2", "space_group": "C2/m", "property": "orbital make-up of the electronic states", "method": {"name": "r²SCAN, with Löwdin's projections of the states", "program": "our DFT code", "known_error": "In our tests on 61 crystals, our DFT code and VASP agreed within 0.05 eV on a centre and 1 point on a share nine times in ten, but another choice of orbitals often changes a share by 10 to 60% of itself, and typically moves a centre by 0.1 eV, or by 0.3 for an early metal's d and 0.7 for a metal's p."}, "notes": ["Our DFT code projects the states on free atoms' orbitals, made orthogonal by Löwdin's method, and our own script averages over energy, so counts and shares are approximate.", "A shell's centre is the mean energy of the middle 80% of its filled states, over all its element's atoms, and its marks are the means around their 10% and 90% points. Its count includes its share of the bonds, so a formally empty shell has one too.", "Energies are from the Fermi level, and states are counted down to −12 eV, or −17 for Hf 5d, Nb 4d and Si 3p. A shell may have gaps between its marks, so its centre is a mean and needn't be a level. Weight in a distant band can pull a mark far out, and the centre too.", "Densities of states are of both spins, and are converged to about 5%, except beside narrow peaks and in dips. Those at the Fermi level are averaged over about 0.1 eV, so beside a steep edge they take in its tail.", "The rest of the states lies in shells that aren't named, such as most elements' outer s, or in no orbital, as between the atoms. Most metals' empty p shells aren't projected on, so their neighbours' counts and shares take in part of that weight.", "These states are calculated without spin–orbit coupling, which would split Hf 5d.", "The remaining notes are on the crystal's structure and ground state.", "r²SCAN puts the magnetic metals Cr, Fe and Co too low in energy beside many of their compounds, so one that has been made can seem unstable, most of all where that element is among its competing phases.", "r²SCAN can give a metal moments that are too large, or that the real one lacks, and can choose the wrong order."], "values": {"filled_shells": {"Hf 5d": {"electrons_per_atom": 3.2, "centre_eV": -3.07, "lower_mark_eV": -7.6, "upper_mark_eV": -0.6}, "Nb 4d": {"electrons_per_atom": 4.4, "centre_eV": -2.37, "lower_mark_eV": -5.9, "upper_mark_eV": -0.5}, "Co 3d": {"electrons_per_atom": 8.0, "centre_eV": -2.36, "lower_mark_eV": -4.3, "upper_mark_eV": -0.9}, "Si 3p": {"electrons_per_atom": 2.9, "centre_eV": -4.0, "lower_mark_eV": -7.1, "upper_mark_eV": -1.7}}, "states_at_the_fermi_level_per_eV_per_atom": 0.47, "mean_states_per_eV_per_atom_in_ranges_from_the_fermi_level": {"−1.5 to 0 eV": 0.62, "−0.3 to 0 eV": 0.48, "0 to 0.3 eV": 0.43, "0 to 1.5 eV": 0.51}, "shares_at_the_fermi_level_percent": {"Nb 4d": 37, "Co 3d": 28, "Hf 5d": 22, "Si 3p": 8, "the rest": 6}, "states_at_the_fermi_level_per_eV_per_atom_of_its_element": {"Hf 5d": 0.52, "Nb 4d": 0.88, "Co 3d": 0.65, "Si 3p": 0.089}}, "structure": {"cell": {"a": 9.552, "b": 3.851, "c": 9.203, "beta": 119.13}, "sites": [["Hf", "4i", 0.0055, 0, 0.1783], ["Nb", "4i", 0.1873, 0, 0.5972], ["Co", "4i", 0.2788, 0, 0.1285], ["Si", "4i", 0.3528, 0, 0.9248], ["Si", "4i", 0.4827, 0, 0.6187]], "relaxed_in": "r²SCAN", "starting_structure": "a calculated one from the Open Quantum Materials Database"}, "ground_state": {"method": "r²SCAN", "program": "our DFT code", "energy_above_hull_meV_per_atom": 27, "magnetic_order": "antiferromagnetic"}, "notes_on_the_results": {"notes": ["Within 1.5 eV of the Fermi level the density of states, per eV and atom and averaged over about 0.1 eV, is highest (1.01) at the lower end of that range. Within 1.5 eV of the Fermi level it is lowest (0.38) at +0.25 eV."]}, "run_times": {"this_property": ["Our DFT code, r²SCAN single point with density of states (20 atoms, 400 k-points, 2,268-point k-mesh for the density of states, spin-polarised): 8.2 min on 16 vCPUs (AMD EPYC)."]}}